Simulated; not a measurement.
{"formula": "MgO", "space_group": "Fm-3m", "property": "sound speeds, the Debye temperature, and rough estimates of the thermal conductivity", "method": {"name": "Christoffel's equation for sound, starting from the crystal as relaxed in RPBE", "program": "dft", "run_in": "RPBE", "by_quantity": ["Debye temperature, longitudinal speed of sound, transverse speed of sound: RPBE, from the elastic constants"], "in_general": "The elastic constants, from strained cells in the ground state's own method, give the speeds and the Debye temperature. Cahill's model gives the conductivity of a glass, and Slack's formula a rough one for the crystal, with no scattering calculated and the anharmonicity guessed from Poisson's ratio. In our test on 51 measured crystals, with r²SCAN's elastic constants, Slack's was typically off by a factor of 2.6, either way. The ground state's own program gives the stresses. Our own scripts fit the elastic constants to them, and apply the published formulas."}, "structure": {"cell": {"a": 4.299}, "sites": [["Mg", "4a", 0, 0, 0], ["O", "4b", 0.5, 0.5, 0.5]], "relaxed_in": "RPBE", "starting_structure": "a measured one from the Crystallography Open Database"}, "values": {"longitudinal_sound_speed_of_a_polycrystal_in_km/s": 9.19, "shear_sound_speed_of_a_polycrystal_in_km/s": 5.69, "Debye_mean_of_the_sound_speeds_in_km/s": 6.23, "highest_sound_speed_in_any_direction_in_km/s": 9.76, "lowest_sound_speed_in_any_direction_in_km/s": 4.82, "acoustic_impedance_of_a_polycrystal_in_MRayl": 31.0, "Debye_temperature_from_the_elastic_constants_in_K": 863, "least_lattice_thermal_conductivity_at_300_K_by_Cahill's_model_in_W/(m_K)": 1.65, "lattice_thermal_conductivity_at_300_K_by_Slack's_formula_in_W/(m_K)": 125.5}, "notes_on_the_results": {"notes": ["Sound, from the elastic constants by the DFT code's RPBE: in a polycrystal 9.19 km/s lengthwise and 5.69 in shear, from a bulk modulus of 139 GPa, a shear modulus of 109 GPa and a density of 3.37 g/cm³. Its acoustic impedance is 31.0 MRayl.", "The three waves' speeds in km/s are 8.50, 6.36 and 6.36 along a. Over all directions they range from 4.82 to 9.76.", "Debye temperature: 863 K, from a mean speed of 6.23 km/s, which is over the single crystal's directions and weights the slowest waves most.", "Cahill's model gives 1.65 W/(m K) at 300 K for the conductivity that its lattice would have as a glass, which is roughly the least that it could have.", "Slack's formula gives 130 W/(m K) at 300 K, for 2 atoms in the primitive cell and a Grüneisen parameter of 1.24, which is only guessed from Poisson's ratio, 0.19. No scattering of phonons was calculated."]}, "run_times": {"this_calculation": ["RPBE relaxation in a fixed cell for the elastic constants, 2 runs (2 atoms, 10×10×10 k-mesh, 1 step): 1 s each on 4 vCPUs (Intel Xeon)."]}}